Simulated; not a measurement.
{"formula": "ScHfZrIn", "space_group": "P4/nmm", "property": "magnetic moments under pressure", "method": {"name": "r²SCAN, from cells of slightly less and more volume with the shape and atoms relaxed, at 0 K", "program": "dft", "known_error": "In our tests of r²SCAN on three strongly magnetic metals, the net moment's fall with pressure was within 12% of the measured one in two of them, but three times too small in YFe₂, and in 29 crystals whose d ln m/d ln V was 1 or more, another meta-GGA found no magnetic order in half, and typically differed by a factor of two in the rest."}, "notes": ["The values leave out spin–orbit coupling."], "caution": "The crystal's structure or ground state is in some doubt; see the notes after the results.", "structure": {"origin_choice": 2, "cell": {"a": 4.367, "c": 9.39}, "sites": [["Sc", "2a", 0.75, 0.25, 0], ["Hf", "2b", 0.75, 0.25, 0.5], ["Zr", "2c", 0.25, 0.25, 0.2583], ["In", "2c", 0.25, 0.25, 0.75]], "relaxed_in": "r²SCAN", "starting_structure": "a calculated one from the Alexandria database"}, "values": {"log_moment_slope_with_log_volume": 4.36, "hydrostatic_bulk_modulus_GPa": 87.3}, "ground_state": {"method": "r²SCAN", "program": "dft", "energy_above_hull_meV_per_atom": 71, "magnetic_order": "antiferromagnetic", "kind_of_order_is_decided_in_this_method": false}, "notes_on_the_results": {"notes": ["With 2% less and more volume (steps of 0.02 in ln V), and the shape and atoms relaxed, in the same magnetic order, the pressure changes by +1.81 and −1.68 GPa, which is a bulk modulus of 87.3 GPa. Each 1% of volume changes a by 0.29% and c by 0.41%.", "The integral of the spin density's size, which is 0.16 μB per atom, changes by −10.04% when squeezed and by +7.40% when stretched, so d ln m/d ln V is 4.36.", "The remaining notes are on the crystal's structure and ground state.", "The magnetic order is undecided, since the lowest states are too close to rank with confidence. Only some starts reach its moments, and DFT often gives such a metal moments that the real one lacks, so this one's may not be real."]}, "run_times": {"this_property": ["r²SCAN relaxation in a fixed cell, 7 runs (16 atoms, 270 k-points, spin-polarised): from 2.0 min (2 steps) to 5.2 min (4 steps) on 16 vCPUs (AMD EPYC), summing to 25 min."]}}